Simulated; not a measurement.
{"formula": "MgAu2F12", "space_group": "P-4m2", "property": "electric field gradients and quadrupole couplings", "method": {"name": "r²SCAN+rVV10", "program": "dft", "known_error": "These runs use's own PAW data, which differ from the ground state's."}, "notes": ["The gradients are for atoms at rest. Vzz is the tensor's principal value of largest size. A coupling is the size of eQVzz/h, for the isotope's tabulated quadrupole moment Q (Stone, IAEA, INDC(NDS)-0833, 2021). A site's number counts its element's sites in the structure's order.", "Spin–orbit coupling is left out, which can move the gradients at and beside Au. In our tests it moved some heavy elements' by next to nothing, and Bi's in Bi₂Se₃ by over half.", "The remaining notes are on the crystal's structure and ground state.", "In our tests on compounds of Rh, Ir, Pd, Pt or Au with oxygen or a halogen, the gap in r²SCAN+rVV10 was typically 30 to 50% narrower than HSE06's, which may itself be too wide."], "caution": "The crystal's structure or ground state is in some doubt; see the notes after the results.", "structure": {"cell": {"a": 5.925, "c": 6.419}, "sites": [["Mg", "1a", 0, 0, 0], ["Au", "2g", 0, 0.5, 0.2173], ["F", "2g", 0, 0.5, 0.5123], ["F", "2g", 0, 0.5, 0.9209], ["F", "8l", 0.2012, 0.2461, 0.205]], "relaxed_in": "r²SCAN+rVV10", "starting_structure": "a calculated one from the Materials Project"}, "values": {"sites": {"Mg": {"Vzz_1e21_V_per_m2": -0.095, "asymmetry": 0.0, "isotope": "25Mg", "quadrupole_coupling_size_MHz": 0.456, "highest_NQR_line_MHz": 0.137}, "Au": {"Vzz_1e21_V_per_m2": -18.3, "asymmetry": 0.02, "Vzz_axis": "along c (towards a neighbouring F)", "isotope": "197Au", "quadrupole_coupling_size_MHz": 242, "highest_NQR_line_MHz": 121}, "F1": {"Vzz_1e21_V_per_m2": 32.2, "asymmetry": 0.01}, "F2": {"Vzz_1e21_V_per_m2": 28.0, "asymmetry": 0.14}, "F3": {"Vzz_1e21_V_per_m2": 27.2, "asymmetry": 0.23}}}, "ground_state": {"method": "r²SCAN+rVV10", "program": "dft", "energy_above_hull_meV_per_atom": 141, "magnetic_order": "none"}, "notes_on_the_results": {"notes": ["By Löwdin's projections in the DFT code, Au's d orbitals hold 8.26 electrons, and dxy + dx²−y² − (dxz + dyz)/2 − dz² is −0.04, with z along the axis of Vzz. These counts move charge from anions to cations, so they compare only between sites with like neighbours, and to about 0.03 electron. A positive imbalance makes Vzz more positive, but uneven p orbitals, which aren't counted, often outweigh it.", "The gradient at Au is less sure than the known error says. Those of linear gold(I) were 11 to 38% too small, and those of square-planar gold(III) up to 1.9 mm/s off, most of all where the measured one is near zero.", "The remaining notes are on the crystal's structure and ground state.", "The crystal lies 141 meV per atom above another structure of this formula, one built by analogy with a form of CdAu₂F₁₂, in space group C2/c."]}, "run_times": {"this_property": ["r²SCAN+rVV10 single point with electric field gradients (15 atoms, 192 k-points): 34 s on 4 vCPUs (Intel Xeon).", "r²SCAN+rVV10 single point (15 atoms, 192 k-points): 47 s on 4 vCPUs (Intel Xeon).", "Together these used 5.4 vCPU-minutes."]}}